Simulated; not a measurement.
{"formula": "AlRuF6", "space_group": "R-3", "property": "magnetic ground state among collinear orders", "method": {"name": "r²SCAN", "program": "dft", "known_error": "On insulators without a U in our tests, it told rightly whether a magnet has a net moment or is an antiferromagnet in 124 of 135, missed measured ordered moments by 0.4 μB on average, and gave an order to 9 of 22 that really have none. Its competing phases and elements may have used any of our builds. Put on one zero, their energies agreed within 0.13 meV per atom in nine of ten, but about one magnetic run in fifty ended in another state."}, "notes": ["The moments are spins alone, and a site's is that within a sphere whose radius is about 0.4 of its atom's shortest bond. That holds only a third to three quarters of a 4d or 5d ion's spin."], "caution": "Some of these results are doubtful; see the notes after them.", "structure": {"cell": {"a": 4.91, "c": 13.132}, "sites": [["Al", "3a", 0, 0, 0], ["Ru", "3b", 0, 0, 0.5], ["F", "18f", 0.0201, 0.3787, 0.7456]], "relaxed_in": "r²SCAN", "starting_structure": "a calculated one from the Alexandria database"}, "values": {"magnetic_order": "ferromagnetic", "kind_of_order_is_decided_in_this_method": false, "net_moment_μB_per_formula_unit": 1.0, "magnetisation_T": 0.13, "site_moments_μB": {"Ru": 0.65}, "list_of_orders": [{"order": "spins opposed in none of the Ru–Ru pairs at 4.91 Å and all at 5.22 Å", "energy_meV_per_magnetic_atom": -0.1}, {"order": "spins opposed in 2/3 of the Ru–Ru pairs at 4.91 Å and 2/3 at 5.22 Å", "energy_meV_per_magnetic_atom": 0.0}, {"order": "parallel spins", "energy_meV_per_magnetic_atom": 0}, {"order": "spins opposed in 2/3 of the Ru–Ru pairs at 4.91 Å and 1/3 at 5.22 Å", "energy_meV_per_magnetic_atom": 0.0}]}, "ground_state": {"method": "r²SCAN", "program": "dft", "energy_above_hull_meV_per_atom": 43}, "notes_on_the_results": {"notes": ["By their coarse meshes of k-points, the list's energies can be several meV off.", "The lowest orders that were compared lie within 1 meV per magnetic atom of each other, so in this method the crystal would order only below about 10 K, if at all, unless other pairs of spins couple more strongly.", "The magnetic order is undecided, since the lowest states are too close to rank with confidence. One of them has opposed spins and no net moment, and the values are for another.", "No state is clearly lower than this one, of those found from five collinear starts. The list's distances and energies, per Ru, are from rougher runs with fewer k-points, on the structure relaxed from parallel spins. With the full k-points, and relaxed only where that promised a gain, the best other state lies 0.1 meV per Ru lower. That is so slight that parallel spins are shown by convention. The list leaves out the state without moments, which lies at +490.", "Without a U, the gap in r²SCAN of a compound with moments on an open d shell can be several times too narrow.", "The ground state leaves out spin–orbit coupling, which is strong on Ru, and can change or remove the moments, and with them the order and any gap."]}}